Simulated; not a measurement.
{"material": "amorphous Sr₀.₉Tb₀.₁O₁.₀₅ on GaN", "family": "amorphous insulators on GaN and silicon carbide", "design": {"channel": "GaN", "host": "Sr", "guest": "Tb", "share": 0.1, "nitrogen": 0}, "what": "one periodic stack of partly crystallised Sr₀.₉Tb₀.₁O₁.₀₅ and GaN(0001), with two interfaces", "formula": "Ga120Sr50Tb6H18N120O68", "method": "Quenched from the melt with the learned potential PET-MAD, and partly relaxed in r²SCAN (our DFT code) with the channel's inner planes held. The barriers use this stack's line-up, HSE06 edges for the channel, and dielectric-dependent PBE0 edges for the vibrating glass. The channel is two mirrored halves, whose backs are capped with hydrogen and face each other across a gap.", "check_against_measurements": {"summary": "Barriers for holes were compared with 18 photoemission values from three groups, mostly of simple oxides on GaN. A change of insulator within one group's values was 0.63 eV off, against 1.03 eV for predicting no change, but among the metal oxides alone it was hardly better than predicting no change. Barriers for electrons failed the same check (1.6 eV off, no better than no change), and oxynitrides, the interface's own dipole and the other properties are unchecked.", "properties": {"barrier for holes": {"bar": "missed, with an error in a change of 0.63 eV, where 0.5 was allowed and predicting no change gives 1.03", "least_change_taken_as_resolved": "0.65 eV"}}, "failed": {"barrier for electrons": "an error in a change of 1.63 eV, against a bar of 0.50 and 1.60 for predicting no change"}}, "known_limit": "Against 12 measured cases on GaN and SiC, ten of this method's conduction edges were within about 0.8 eV, as often high as low. MgO's was about 3 eV too low, and that of an oxide of Al and Ti 1.5 eV too high. So a change in the barrier for electrons between insulators was no better than predicting none. Where our DFT code holds a lanthanide's 4f shell in the core, it uses pslibrary's PAW files with an added f projector. That projector was set by agreement with VASP, so a repeat in VASP isn't wholly independent.", "caveats": ["The learned potential treated Tb as Y. DFT has Tb with its 4f shell in the core, so the edges leave out any 4f levels.", "By our own rule, a cell is partly crystallised if its cations' strongest Bragg peak is over half a perfect crystal's. Glassy ones have 0.15 to 0.4 of it, and some lie between.", "The hybrid's gaps of these glasses can miss those of real films by about 2 eV either way. Silica's is 9.9 eV against a measured 8.9 (Afanas'ev and Stesmans, 2000), and MgO's barriers on GaN are 2.3 eV for holes and 0.1 for electrons, against a measured 1.2 and 2.8 (Supardan and colleagues, 2019)."], "quench_ps": 13.8, "partly_crystallised": true, "strongest_bragg_peak_of_the_cations": 0.513, "barriers_ev": {"electrons": 0.868, "holes": 0.135}, "r2scan_gap_at_one_k_point_ev": 1.341, "largest_force_left_ev_angstrom": 0.245, "structure_from_learned_potential": {"lattice_angstrom": [[9.567, 5.524, 0.0], [-9.567, 5.524, 0.0], [0.0, 0.0, 55.696]], "sites_fractional": [["Ga", 0.984, 0.492, 0.5049], ["Ga", 0.1831, 0.8311, 0.5046], ["Ga", 0.9994, 0.9973, 0.5015], ["Ga", 0.1772, 0.3552, 0.5051], ["Ga", 0.335, 0.6651, 0.499], ["Ga", 0.3163, 0.156, 0.5054], ["Ga", 0.5163, 0.4969, 0.505], ["Ga", 0.6514, 0.8281, 0.5059], ["Ga", 0.5093, 0.0198, 0.5051], ["Ga", 0.6696, 0.3369, 0.499], ["Ga", 0.8461, 0.6935, 0.5047], ["Ga", 0.8503, 0.1643, 0.5053], ["N", 0.161, 0.6552, 0.4925], ["N", 0.3379, 0.0041, 0.4923], ["N", 0.1609, 0.1751, 0.493], ["N", 0.3517, 0.5062, 0.4916], ["N", 0.4954, 0.8425, 0.4923], ["N", 0.4928, 0.3209, 0.4925], ["N", 0.6702, 0.6727, 0.4929], ["N", 0.8269, 0.9885, 0.4926], ["N", 0.6841, 0.1749, 0.4925], ["N", 0.8298, 0.5128, 0.4921], ["N", 0.02, 0.8421, 0.4914], ["N", 0.0037, 0.3377, 0.4925], ["Ga", 0.1646, 0.6652, 0.4568], ["Ga", 0.3339, 0.0006, 0.4575], ["Ga", 0.1665, 0.1684, 0.4574], ["Ga", 0.3355, 0.4993, 0.4566], ["Ga", 0.501, 0.8359, 0.4569], ["Ga", 0.4974, 0.3315, 0.4569], ["Ga", 0.667, 0.6676, 0.4578], ["Ga", 0.8318, 0.9983, 0.4572], ["Ga", 0.669, 0.1663, 0.4569], ["Ga", 0.8344, 0.5031, 0.4568], ["Ga", 0.0025, 0.8339, 0.4566], ["Ga", 0.0004, 0.3337, 0.4576], ["N", 0.0, 0.5, 0.4456], ["N", 0.1667, 0.8333, 0.4456], ["N", 0.0, 0.0, 0.4456], ["N", 0.1667, 0.3333, 0.4456], ["N", 0.3333, 0.6667, 0.4456], ["N", 0.3333, 0.1667, 0.4456], ["N", 0.5, 0.5, 0.4456], ["N", 0.6667, 0.8333, 0.4456], ["N", 0.5, 0.0, 0.4456], ["N", 0.6667, 0.3333, 0.4456], ["N", 0.8333, 0.6667, 0.4456], ["N", 0.8333, 0.1667, 0.4456], ["Ga", 0.0, 0.5, 0.4105], ["Ga", 0.1667, 0.8333, 0.4105], ["Ga", 0.0, 0.0, 0.4105], ["Ga", 0.1667, 0.3333, 0.4105], ["Ga", 0.3333, 0.6667, 0.4105], ["Ga", 0.3333, 0.1667, 0.4105], ["Ga", 0.5, 0.5, 0.4105], ["Ga", 0.6667, 0.8333, 0.4105], ["Ga", 0.5, 0.0, 0.4105], ["Ga", 0.6667, 0.3333, 0.4105], ["Ga", 0.8333, 0.6667, 0.4105], ["Ga", 0.8333, 0.1667, 0.4105], ["N", 0.1667, 0.6667, 0.399], ["N", 0.3333, 1.0, 0.399], ["N", 0.1667, 0.1667, 0.399], ["N", 0.3333, 0.5, 0.399], ["N", 0.5, 0.8333, 0.399], ["N", 0.5, 0.3333, 0.399], ["N", 0.6667, 0.6667, 0.399], ["N", 0.8333, 1.0, 0.399], ["N", 0.6667, 0.1667, 0.399], ["N", 0.8333, 0.5, 0.399], ["N", 0.0, 0.8333, 0.399], ["N", 1.0, 0.3333, 0.399], ["Ga", 0.1667, 0.6667, 0.3639], ["Ga", 0.3333, 1.0, 0.3639], ["Ga", 0.1667, 0.1667, 0.3639], ["Ga", 0.3333, 0.5, 0.3639], ["Ga", 0.5, 0.8333, 0.3639], ["Ga", 0.5, 0.3333, 0.3639], ["Ga", 0.6667, 0.6667, 0.3639], ["Ga", 0.8333, 1.0, 0.3639], ["Ga", 0.6667, 0.1667, 0.3639], ["Ga", 0.8333, 0.5, 0.3639], ["Ga", 0.0, 0.8333, 0.3639], ["Ga", 1.0, 0.3333, 0.3639], ["N", 0.0, 0.5, 0.3524], ["N", 0.1667, 0.8333, 0.3524], ["N", 0.0, 0.0, 0.3524], ["N", 0.1667, 0.3333, 0.3524], ["N", 0.3333, 0.6667, 0.3524], ["N", 0.3333, 0.1667, 0.3524], ["N", 0.5, 0.5, 0.3524], ["N", 0.6667, 0.8333, 0.3524], ["N", 0.5, 0.0, 0.3524], ["N", 0.6667, 0.3333, 0.3524], ["N", 0.8333, 0.6667, 0.3524], ["N", 0.8333, 0.1667, 0.3524], ["Ga", 0.0, 0.5, 0.3172], ["Ga", 0.1667, 0.8333, 0.3172], ["Ga", 0.0, 0.0, 0.3172], ["Ga", 0.1667, 0.3333, 0.3172], ["Ga", 0.3333, 0.6667, 0.3172], ["Ga", 0.3333, 0.1667, 0.3172], ["Ga", 0.5, 0.5, 0.3172], ["Ga", 0.6667, 0.8333, 0.3172], ["Ga", 0.5, 0.0, 0.3172], ["Ga", 0.6667, 0.3333, 0.3172], ["Ga", 0.8333, 0.6667, 0.3172], ["Ga", 0.8333, 0.1667, 0.3172], ["N", 0.1667, 0.6667, 0.3057], ["N", 0.3333, 1.0, 0.3057], ["N", 0.1667, 0.1667, 0.3057], ["N", 0.3333, 0.5, 0.3057], ["N", 0.5, 0.8333, 0.3057], ["N", 0.5, 0.3333, 0.3057], ["N", 0.6667, 0.6667, 0.3057], ["N", 0.8333, 1.0, 0.3057], ["N", 0.6667, 0.1667, 0.3057], ["N", 0.8333, 0.5, 0.3057], ["N", 0.0, 0.8333, 0.3057], ["N", 1.0, 0.3333, 0.3057], ["H", 0.3333, 1.0, 0.2874], ["H", 0.1667, 0.1667, 0.2874], ["H", 0.3333, 0.5, 0.2874], ["H", 0.5, 0.8333, 0.2874], ["H", 0.6667, 0.6667, 0.2874], ["H", 0.6667, 0.1667, 0.2874], ["H", 0.8333, 0.5, 0.2874], ["H", 0.0, 0.8333, 0.2874], ["H", 1.0, 0.3333, 0.2874], ["Ga", 0.9895, 0.4917, 0.9988], ["Ga", 0.1779, 0.8309, 0.9969], ["Ga", 0.9955, 0.0131, 0.9994], ["Ga", 0.1861, 0.3455, 0.9993], ["Ga", 0.3328, 0.6701, 0.0068], ["Ga", 0.3162, 0.1484, 0.9991], ["Ga", 0.5166, 0.4953, 0.0002], ["Ga", 0.6568, 0.8215, 0.999], ["Ga", 0.5125, 0.0153, 0.9975], ["Ga", 0.6606, 0.3512, 0.0002], ["Ga", 0.8538, 0.6831, 0.9976], ["Ga", 0.8349, 0.1663, 0.0056], ["N", 0.1582, 0.6571, 0.012], ["N", 0.3395, 0.9962, 0.0107], ["N", 0.1651, 0.1721, 0.0118], ["N", 0.3519, 0.5108, 0.0122], ["N", 0.5008, 0.8414, 0.0112], ["N", 0.4836, 0.3183, 0.0127], ["N", 0.6774, 0.667, 0.011], ["N", 0.8204, 0.9921, 0.0124], ["N", 0.6746, 0.1837, 0.0112], ["N", 0.8342, 0.5083, 0.0114], ["N", 0.0162, 0.8501, 0.0103], ["N", 0.0072, 0.3336, 0.0106], ["Ga", 0.1634, 0.6663, 0.0472], ["Ga", 0.3337, 0.9992, 0.0458], ["Ga", 0.1669, 0.167, 0.0465], ["Ga", 0.3359, 0.4995, 0.0474], ["Ga", 0.5027, 0.837, 0.0469], ["Ga", 0.4971, 0.3307, 0.0471], ["Ga", 0.6687, 0.6665, 0.0462], ["Ga", 0.8324, 0.9975, 0.0474], ["Ga", 0.6657, 0.1688, 0.0469], ["Ga", 0.8333, 0.5017, 0.0464], ["Ga", 0.0027, 0.8357, 0.0455], ["Ga", 0.0028, 0.3354, 0.0467], ["N", 0.0, 0.5, 0.0581], ["N", 0.1667, 0.8333, 0.0581], ["N", 0.0, 0.0, 0.0581], ["N", 0.1667, 0.3333, 0.0581], ["N", 0.3333, 0.6667, 0.0581], ["N", 0.3333, 0.1667, 0.0581], ["N", 0.5, 0.5, 0.0581], ["N", 0.6667, 0.8333, 0.0581], ["N", 0.5, 0.0, 0.0581], ["N", 0.6667, 0.3333, 0.0581], ["N", 0.8333, 0.6667, 0.0581], ["N", 0.8333, 0.1667, 0.0581], ["Ga", 0.0, 0.5, 0.0933], ["Ga", 0.1667, 0.8333, 0.0933], ["Ga", 0.0, 0.0, 0.0933], ["Ga", 0.1667, 0.3333, 0.0933], ["Ga", 0.3333, 0.6667, 0.0933], ["Ga", 0.3333, 0.1667, 0.0933], ["Ga", 0.5, 0.5, 0.0933], ["Ga", 0.6667, 0.8333, 0.0933], ["Ga", 0.5, 0.0, 0.0933], ["Ga", 0.6667, 0.3333, 0.0933], ["Ga", 0.8333, 0.6667, 0.0933], ["Ga", 0.8333, 0.1667, 0.0933], ["N", 0.1667, 0.6667, 0.1048], ["N", 0.3333, 1.0, 0.1048], ["N", 0.1667, 0.1667, 0.1048], ["N", 0.3333, 0.5, 0.1048], ["N", 0.5, 0.8333, 0.1048], ["N", 0.5, 0.3333, 0.1048], ["N", 0.6667, 0.6667, 0.1048], ["N", 0.8333, 1.0, 0.1048], ["N", 0.6667, 0.1667, 0.1048], ["N", 0.8333, 0.5, 0.1048], ["N", 0.0, 0.8333, 0.1048], ["N", 1.0, 0.3333, 0.1048], ["Ga", 0.1667, 0.6667, 0.1399], ["Ga", 0.3333, 1.0, 0.1399], ["Ga", 0.1667, 0.1667, 0.1399], ["Ga", 0.3333, 0.5, 0.1399], ["Ga", 0.5, 0.8333, 0.1399], ["Ga", 0.5, 0.3333, 0.1399], ["Ga", 0.6667, 0.6667, 0.1399], ["Ga", 0.8333, 1.0, 0.1399], ["Ga", 0.6667, 0.1667, 0.1399], ["Ga", 0.8333, 0.5, 0.1399], ["Ga", 0.0, 0.8333, 0.1399], ["Ga", 1.0, 0.3333, 0.1399], ["N", 0.0, 0.5, 0.1514], ["N", 0.1667, 0.8333, 0.1514], ["N", 0.0, 0.0, 0.1514], ["N", 0.1667, 0.3333, 0.1514], ["N", 0.3333, 0.6667, 0.1514], ["N", 0.3333, 0.1667, 0.1514], ["N", 0.5, 0.5, 0.1514], ["N", 0.6667, 0.8333, 0.1514], ["N", 0.5, 0.0, 0.1514], ["N", 0.6667, 0.3333, 0.1514], ["N", 0.8333, 0.6667, 0.1514], ["N", 0.8333, 0.1667, 0.1514], ["Ga", 0.0, 0.5, 0.1865], ["Ga", 0.1667, 0.8333, 0.1865], ["Ga", 0.0, 0.0, 0.1865], ["Ga", 0.1667, 0.3333, 0.1865], ["Ga", 0.3333, 0.6667, 0.1865], ["Ga", 0.3333, 0.1667, 0.1865], ["Ga", 0.5, 0.5, 0.1865], ["Ga", 0.6667, 0.8333, 0.1865], ["Ga", 0.5, 0.0, 0.1865], ["Ga", 0.6667, 0.3333, 0.1865], ["Ga", 0.8333, 0.6667, 0.1865], ["Ga", 0.8333, 0.1667, 0.1865], ["N", 0.1667, 0.6667, 0.198], ["N", 0.3333, 1.0, 0.198], ["N", 0.1667, 0.1667, 0.198], ["N", 0.3333, 0.5, 0.198], ["N", 0.5, 0.8333, 0.198], ["N", 0.5, 0.3333, 0.198], ["N", 0.6667, 0.6667, 0.198], ["N", 0.8333, 1.0, 0.198], ["N", 0.6667, 0.1667, 0.198], ["N", 0.8333, 0.5, 0.198], ["N", 0.0, 0.8333, 0.198], ["N", 1.0, 0.3333, 0.198], ["H", 0.3333, 1.0, 0.2163], ["H", 0.1667, 0.1667, 0.2163], ["H", 0.3333, 0.5, 0.2163], ["H", 0.5, 0.8333, 0.2163], ["H", 0.6667, 0.6667, 0.2163], ["H", 0.6667, 0.1667, 0.2163], ["H", 0.8333, 0.5, 0.2163], ["H", 0.0, 0.8333, 0.2163], ["H", 1.0, 0.3333, 0.2163], ["O", 0.4733, 0.2145, 0.9172], ["O", 0.7053, 0.6962, 0.587], ["Sr", 0.2671, 0.0917, 0.8905], ["O", 0.83, 0.2105, 0.9204], ["O", 0.0297, 0.3695, 0.5847], ["Sr", 0.0012, 0.0102, 0.6627], ["Sr", 0.3389, 0.0316, 0.7211], ["Tb", 0.9241, 0.7717, 0.8959], ["O", 0.3364, 0.9944, 0.5809], ["O", 0.0251, 0.7107, 0.5832], ["Sr", 0.7038, 0.979, 0.9422], ["O", 0.687, 0.354, 0.5856], ["O", 0.0148, 0.5088, 0.7673], ["O", 0.9491, 0.7564, 0.7564], ["Sr", 0.5645, 0.1466, 0.7644], ["Sr", 0.8182, 0.5325, 0.7764], ["Sr", 0.2418, 0.4634, 0.6135], ["Sr", 0.9379, 0.7834, 0.7149], ["O", 0.957, 0.0677, 0.9694], ["O", 0.2302, 0.8112, 0.536], ["O", 0.5665, 0.4722, 0.5356], ["O", 0.6072, 0.4347, 0.9728], ["O", 0.0359, 0.9445, 0.869], ["O", 0.2564, 0.0898, 0.9676], ["O", 0.0499, 0.3184, 0.8691], ["Tb", 0.9118, 0.7984, 0.6115], ["Sr", 0.6916, 0.2771, 0.6837], ["O", 0.8133, 0.8788, 0.6353], ["Sr", 0.9455, 0.2714, 0.7815], ["O", 0.8265, 0.6118, 0.6342], ["Sr", 0.7745, 0.0404, 0.7189], ["O", 0.1333, 0.5764, 0.6357], ["Sr", 0.5851, 0.4664, 0.6133], ["O", 0.8918, 0.0822, 0.7569], ["Sr", 0.2456, 0.4421, 0.8987], ["O", 0.5441, 0.0889, 0.5363], ["Sr", 0.3388, 0.0227, 0.6618], ["O", 0.5709, 0.0692, 0.9663], ["Tb", 0.055, 0.986, 0.9445], ["Sr", 0.1482, 0.0491, 0.8304], ["O", 0.361, 0.7036, 0.5828], ["Sr", 0.9887, 0.4785, 0.7213], ["O", 0.4901, 0.5618, 0.691], ["Sr", 0.9302, 0.0902, 0.8907], ["Sr", 0.7955, 0.5733, 0.5591], ["Sr", 0.6983, 0.6458, 0.9433], ["O", 0.3515, 0.3533, 0.5858], ["Sr", 0.1326, 0.5742, 0.5587], ["O", 0.564, 0.0582, 0.7245], ["O", 0.8998, 0.1385, 0.5359], ["Tb", 0.0375, 0.6458, 0.9429], ["Sr", 0.016, 0.9828, 0.7729], ["O", 0.9383, 0.4523, 0.967], ["O", 0.2471, 0.1146, 0.5366], ["Sr", 0.7998, 0.9154, 0.5611], ["Sr", 0.368, 0.674, 0.6711], ["O", 0.6217, 0.378, 0.7566], ["Tb", 0.4623, 0.9065, 0.5613], ["O", 0.8325, 0.8885, 0.6939], ["O", 0.1489, 0.9009, 0.6911], ["Sr", 0.5703, 0.7672, 0.8848], ["O", 0.8144, 0.5428, 0.6986], ["O", 0.4069, 0.5434, 0.8672], ["O", 0.4493, 0.2289, 0.635], ["Sr", 0.5777, 0.2608, 0.8305], ["Sr", 0.1373, 0.7721, 0.7789], ["Sr", 0.909, 0.4615, 0.6134], ["Sr", 0.8248, 0.8202, 0.8402], ["Sr", 0.0169, 0.3498, 0.6638], ["O", 0.9151, 0.7318, 0.966], ["O", 0.1325, 0.5344, 0.9242], ["O", 0.7262, 0.3378, 0.8611], ["O", 0.7389, 0.6759, 0.8741], ["O", 0.1466, 0.1755, 0.9196], ["O", 0.4472, 0.9038, 0.6412], ["Sr", 0.7989, 0.2431, 0.5619], ["Sr", 0.2455, 0.7965, 0.6126], ["O", 0.8852, 0.2648, 0.7005], ["O", 0.8978, 0.7918, 0.5344], ["O", 0.2445, 0.4023, 0.9685], ["O", 0.4718, 0.5302, 0.9215], ["O", 0.2239, 0.7823, 0.9674], ["Sr", 0.8474, 0.1883, 0.8387], ["Sr", 0.4627, 0.5768, 0.5605], ["O", 0.4715, 0.5811, 0.6372], ["O", 0.7285, 0.2312, 0.8028], ["O", 0.1203, 0.9078, 0.6346], ["O", 0.609, 0.7697, 0.9678], ["Sr", 0.567, 0.4389, 0.8831], ["O", 0.7544, 0.9694, 0.8589], ["Sr", 0.2317, 0.1383, 0.6124], ["O", 0.1225, 0.8642, 0.9206], ["Sr", 0.3828, 0.3586, 0.6652], ["O", 0.143, 0.5721, 0.689], ["O", 0.2234, 0.4415, 0.535], ["O", 0.1565, 0.2514, 0.646], ["Sr", 0.5915, 0.8152, 0.6161], ["O", 0.0324, 0.9971, 0.5822], ["O", 0.8506, 0.5633, 0.9169], ["Sr", 0.0286, 0.6733, 0.6652], ["Sr", 0.0259, 0.3075, 0.9478], ["Sr", 0.2436, 0.3766, 0.8408], ["O", 0.3585, 0.2287, 0.8517], ["Sr", 0.6933, 0.3016, 0.9407], ["Sr", 0.3741, 0.313, 0.9448], ["Tb", 0.1348, 0.9081, 0.5598], ["O", 0.0038, 0.8407, 0.8093], ["O", 0.4495, 0.2335, 0.6942], ["O", 0.6469, 0.0056, 0.5838], ["Sr", 0.3755, 0.9716, 0.9379], ["Sr", 0.3748, 0.6528, 0.9464], ["Sr", 0.6994, 0.6881, 0.6664], ["Sr", 0.5746, 0.4492, 0.7186], ["Sr", 0.9051, 0.4033, 0.8906], ["O", 0.2938, 0.0038, 0.7658], ["Sr", 0.4658, 0.2397, 0.5603], ["Sr", 0.6007, 0.1405, 0.6186], ["O", 0.7938, 0.2869, 0.6445], ["Sr", 0.1217, 0.2378, 0.5612], ["O", 0.4907, 0.8495, 0.9202], ["O", 0.8546, 0.8801, 0.9203], ["O", 0.0519, 0.1905, 0.8146], ["O", 0.5839, 0.8054, 0.5372], ["O", 0.9168, 0.4625, 0.5359]]}, "structure_after_r2scan": {"lattice_angstrom": [[9.567, 5.524, 0.0], [-9.567, 5.524, 0.0], [0.0, 0.0, 55.696]], "sites_fractional": [["Ga", 0.9795, 0.4874, 0.505], ["Ga", 0.1789, 0.8283, 0.5049], ["Ga", 0.0001, 0.0001, 0.5011], ["Ga", 0.1739, 0.3523, 0.5052], ["Ga", 0.3337, 0.6657, 0.4999], ["Ga", 0.3126, 0.1521, 0.5053], ["Ga", 0.5113, 0.4932, 0.5054], ["Ga", 0.647, 0.8236, 0.5058], ["Ga", 0.5058, 0.0166, 0.5052], ["Ga", 0.6682, 0.3355, 0.5001], ["Ga", 0.8427, 0.6889, 0.5052], ["Ga", 0.845, 0.1606, 0.5057], ["N", 0.1582, 0.6527, 0.4926], ["N", 0.334, 0.0003, 0.4923], ["N", 0.161, 0.1756, 0.4924], ["N", 0.3484, 0.5056, 0.492], ["N", 0.4939, 0.8416, 0.4921], ["N", 0.4909, 0.3183, 0.4925], ["N", 0.6671, 0.6687, 0.4931], ["N", 0.8248, 0.9861, 0.4926], ["N", 0.6805, 0.1728, 0.4927], ["N", 0.8279, 0.5111, 0.492], ["N", 0.0158, 0.8409, 0.4919], ["N", 0.9999, 0.3334, 0.4926], ["Ga", 0.1644, 0.6647, 0.4572], ["Ga", 0.3336, 0.0002, 0.4576], ["Ga", 0.1666, 0.1688, 0.4573], ["Ga", 0.3355, 0.4996, 0.457], ["Ga", 0.5005, 0.8357, 0.4571], ["Ga", 0.4975, 0.3311, 0.4573], ["Ga", 0.6668, 0.6672, 0.458], ["Ga", 0.8312, 0.9979, 0.4574], ["Ga", 0.6688, 0.1665, 0.4573], ["Ga", 0.8337, 0.5028, 0.457], ["Ga", 0.0022, 0.8337, 0.457], ["Ga", 1.0, 0.3332, 0.4578], ["N", 0.0, 0.5, 0.4456], ["N", 0.1667, 0.8333, 0.4456], ["N", 0.0, 0.0, 0.4456], ["N", 0.1667, 0.3333, 0.4456], ["N", 0.3333, 0.6667, 0.4456], ["N", 0.3333, 0.1667, 0.4456], ["N", 0.5, 0.5, 0.4456], ["N", 0.6667, 0.8333, 0.4456], ["N", 0.5, 0.0, 0.4456], ["N", 0.6667, 0.3333, 0.4456], ["N", 0.8333, 0.6667, 0.4456], ["N", 0.8333, 0.1667, 0.4456], ["Ga", 0.0, 0.5, 0.4105], ["Ga", 0.1667, 0.8333, 0.4105], ["Ga", 0.0, 0.0, 0.4105], ["Ga", 0.1667, 0.3333, 0.4105], ["Ga", 0.3333, 0.6667, 0.4105], ["Ga", 0.3333, 0.1667, 0.4105], ["Ga", 0.5, 0.5, 0.4105], ["Ga", 0.6667, 0.8333, 0.4105], ["Ga", 0.5, 0.0, 0.4105], ["Ga", 0.6667, 0.3333, 0.4105], ["Ga", 0.8333, 0.6667, 0.4105], ["Ga", 0.8333, 0.1667, 0.4105], ["N", 0.1667, 0.6667, 0.399], ["N", 0.3333, 1.0, 0.399], ["N", 0.1667, 0.1667, 0.399], ["N", 0.3333, 0.5, 0.399], ["N", 0.5, 0.8333, 0.399], ["N", 0.5, 0.3333, 0.399], ["N", 0.6667, 0.6667, 0.399], ["N", 0.8333, 1.0, 0.399], ["N", 0.6667, 0.1667, 0.399], ["N", 0.8333, 0.5, 0.399], ["N", 0.0, 0.8333, 0.399], ["N", 1.0, 0.3333, 0.399], ["Ga", 0.1667, 0.6667, 0.3639], ["Ga", 0.3333, 1.0, 0.3639], ["Ga", 0.1667, 0.1667, 0.3639], ["Ga", 0.3333, 0.5, 0.3639], ["Ga", 0.5, 0.8333, 0.3639], ["Ga", 0.5, 0.3333, 0.3639], ["Ga", 0.6667, 0.6667, 0.3639], ["Ga", 0.8333, 1.0, 0.3639], ["Ga", 0.6667, 0.1667, 0.3639], ["Ga", 0.8333, 0.5, 0.3639], ["Ga", 0.0, 0.8333, 0.3639], ["Ga", 1.0, 0.3333, 0.3639], ["N", 0.0, 0.5, 0.3524], ["N", 0.1667, 0.8333, 0.3524], ["N", 0.0, 0.0, 0.3524], ["N", 0.1667, 0.3333, 0.3524], ["N", 0.3333, 0.6667, 0.3524], ["N", 0.3333, 0.1667, 0.3524], ["N", 0.5, 0.5, 0.3524], ["N", 0.6667, 0.8333, 0.3524], ["N", 0.5, 0.0, 0.3524], ["N", 0.6667, 0.3333, 0.3524], ["N", 0.8333, 0.6667, 0.3524], ["N", 0.8333, 0.1667, 0.3524], ["Ga", 0.0, 0.5, 0.3172], ["Ga", 0.1667, 0.8333, 0.3172], ["Ga", 0.0, 0.0, 0.3172], ["Ga", 0.1667, 0.3333, 0.3172], ["Ga", 0.3333, 0.6667, 0.3172], ["Ga", 0.3333, 0.1667, 0.3172], ["Ga", 0.5, 0.5, 0.3172], ["Ga", 0.6667, 0.8333, 0.3172], ["Ga", 0.5, 0.0, 0.3172], ["Ga", 0.6667, 0.3333, 0.3172], ["Ga", 0.8333, 0.6667, 0.3172], ["Ga", 0.8333, 0.1667, 0.3172], ["N", 0.1667, 0.6667, 0.3057], ["N", 0.3333, 1.0, 0.3057], ["N", 0.1667, 0.1667, 0.3057], ["N", 0.3333, 0.5, 0.3057], ["N", 0.5, 0.8333, 0.3057], ["N", 0.5, 0.3333, 0.3057], ["N", 0.6667, 0.6667, 0.3057], ["N", 0.8333, 1.0, 0.3057], ["N", 0.6667, 0.1667, 0.3057], ["N", 0.8333, 0.5, 0.3057], ["N", 0.0, 0.8333, 0.3057], ["N", 1.0, 0.3333, 0.3057], ["H", 0.3333, 1.0, 0.2874], ["H", 0.1667, 0.1667, 0.2874], ["H", 0.3333, 0.5, 0.2874], ["H", 0.5, 0.8333, 0.2874], ["H", 0.6667, 0.6667, 0.2874], ["H", 0.6667, 0.1667, 0.2874], ["H", 0.8333, 0.5, 0.2874], ["H", 0.0, 0.8333, 0.2874], ["H", 1.0, 0.3333, 0.2874], ["Ga", 0.9885, 0.4855, 0.9992], ["Ga", 0.177, 0.8289, 0.9977], ["Ga", 0.9947, 0.009, 0.999], ["Ga", 0.1854, 0.3421, 0.9993], ["Ga", 0.3213, 0.6825, 0.0008], ["Ga", 0.3162, 0.1449, 0.9989], ["Ga", 0.5003, 0.5016, 0.0039], ["Ga", 0.6551, 0.8164, 0.9986], ["Ga", 0.5152, 0.0099, 0.997], ["Ga", 0.6603, 0.3469, 0.9978], ["Ga", 0.8566, 0.6769, 0.9981], ["Ga", 0.8312, 0.1642, 0.0053], ["N", 0.1484, 0.6552, 0.013], ["N", 0.3419, 0.9946, 0.0109], ["N", 0.1652, 0.1682, 0.0117], ["N", 0.3401, 0.5186, 0.0116], ["N", 0.4994, 0.8367, 0.0107], ["N", 0.4844, 0.3247, 0.0112], ["N", 0.6768, 0.6628, 0.0113], ["N", 0.8194, 0.99, 0.0118], ["N", 0.6713, 0.181, 0.0111], ["N", 0.832, 0.5015, 0.0111], ["N", 0.0142, 0.848, 0.0104], ["N", 0.0064, 0.3278, 0.0111], ["Ga", 0.1638, 0.6656, 0.0472], ["Ga", 0.3343, 0.9985, 0.0458], ["Ga", 0.1667, 0.1666, 0.0463], ["Ga", 0.3334, 0.5026, 0.0469], ["Ga", 0.5003, 0.8345, 0.046], ["Ga", 0.4976, 0.3304, 0.0465], ["Ga", 0.67, 0.6673, 0.0465], ["Ga", 0.8319, 0.9972, 0.0469], ["Ga", 0.665, 0.1685, 0.0465], ["Ga", 0.833, 0.5007, 0.0459], ["Ga", 0.0028, 0.8355, 0.0456], ["Ga", 0.0025, 0.3346, 0.0467], ["N", 0.0, 0.5, 0.0581], ["N", 0.1667, 0.8333, 0.0581], ["N", 0.0, 0.0, 0.0581], ["N", 0.1667, 0.3333, 0.0581], ["N", 0.3333, 0.6667, 0.0581], ["N", 0.3333, 0.1667, 0.0581], ["N", 0.5, 0.5, 0.0581], ["N", 0.6667, 0.8333, 0.0581], ["N", 0.5, 0.0, 0.0581], ["N", 0.6667, 0.3333, 0.0581], ["N", 0.8333, 0.6667, 0.0581], ["N", 0.8333, 0.1667, 0.0581], ["Ga", 0.0, 0.5, 0.0933], ["Ga", 0.1667, 0.8333, 0.0933], ["Ga", 0.0, 0.0, 0.0933], ["Ga", 0.1667, 0.3333, 0.0933], ["Ga", 0.3333, 0.6667, 0.0933], ["Ga", 0.3333, 0.1667, 0.0933], ["Ga", 0.5, 0.5, 0.0933], ["Ga", 0.6667, 0.8333, 0.0933], ["Ga", 0.5, 0.0, 0.0933], ["Ga", 0.6667, 0.3333, 0.0933], ["Ga", 0.8333, 0.6667, 0.0933], ["Ga", 0.8333, 0.1667, 0.0933], ["N", 0.1667, 0.6667, 0.1048], ["N", 0.3333, 1.0, 0.1048], ["N", 0.1667, 0.1667, 0.1048], ["N", 0.3333, 0.5, 0.1048], ["N", 0.5, 0.8333, 0.1048], ["N", 0.5, 0.3333, 0.1048], ["N", 0.6667, 0.6667, 0.1048], ["N", 0.8333, 1.0, 0.1048], ["N", 0.6667, 0.1667, 0.1048], ["N", 0.8333, 0.5, 0.1048], ["N", 0.0, 0.8333, 0.1048], ["N", 1.0, 0.3333, 0.1048], ["Ga", 0.1667, 0.6667, 0.1399], ["Ga", 0.3333, 1.0, 0.1399], ["Ga", 0.1667, 0.1667, 0.1399], ["Ga", 0.3333, 0.5, 0.1399], ["Ga", 0.5, 0.8333, 0.1399], ["Ga", 0.5, 0.3333, 0.1399], ["Ga", 0.6667, 0.6667, 0.1399], ["Ga", 0.8333, 1.0, 0.1399], ["Ga", 0.6667, 0.1667, 0.1399], ["Ga", 0.8333, 0.5, 0.1399], ["Ga", 0.0, 0.8333, 0.1399], ["Ga", 1.0, 0.3333, 0.1399], ["N", 0.0, 0.5, 0.1514], ["N", 0.1667, 0.8333, 0.1514], ["N", 0.0, 0.0, 0.1514], ["N", 0.1667, 0.3333, 0.1514], ["N", 0.3333, 0.6667, 0.1514], ["N", 0.3333, 0.1667, 0.1514], ["N", 0.5, 0.5, 0.1514], ["N", 0.6667, 0.8333, 0.1514], ["N", 0.5, 0.0, 0.1514], ["N", 0.6667, 0.3333, 0.1514], ["N", 0.8333, 0.6667, 0.1514], ["N", 0.8333, 0.1667, 0.1514], ["Ga", 0.0, 0.5, 0.1865], ["Ga", 0.1667, 0.8333, 0.1865], ["Ga", 0.0, 0.0, 0.1865], ["Ga", 0.1667, 0.3333, 0.1865], ["Ga", 0.3333, 0.6667, 0.1865], ["Ga", 0.3333, 0.1667, 0.1865], ["Ga", 0.5, 0.5, 0.1865], ["Ga", 0.6667, 0.8333, 0.1865], ["Ga", 0.5, 0.0, 0.1865], ["Ga", 0.6667, 0.3333, 0.1865], ["Ga", 0.8333, 0.6667, 0.1865], ["Ga", 0.8333, 0.1667, 0.1865], ["N", 0.1667, 0.6667, 0.198], ["N", 0.3333, 1.0, 0.198], ["N", 0.1667, 0.1667, 0.198], ["N", 0.3333, 0.5, 0.198], ["N", 0.5, 0.8333, 0.198], ["N", 0.5, 0.3333, 0.198], ["N", 0.6667, 0.6667, 0.198], ["N", 0.8333, 1.0, 0.198], ["N", 0.6667, 0.1667, 0.198], ["N", 0.8333, 0.5, 0.198], ["N", 0.0, 0.8333, 0.198], ["N", 1.0, 0.3333, 0.198], ["H", 0.3333, 1.0, 0.2163], ["H", 0.1667, 0.1667, 0.2163], ["H", 0.3333, 0.5, 0.2163], ["H", 0.5, 0.8333, 0.2163], ["H", 0.6667, 0.6667, 0.2163], ["H", 0.6667, 0.1667, 0.2163], ["H", 0.8333, 0.5, 0.2163], ["H", 0.0, 0.8333, 0.2163], ["H", 1.0, 0.3333, 0.2163], ["O", 0.4734, 0.1778, 0.9166], ["O", 0.6822, 0.677, 0.587], ["Sr", 0.2689, 0.0606, 0.8889], ["O", 0.8453, 0.1827, 0.9189], ["O", 0.0103, 0.3548, 0.5845], ["Sr", 0.9701, 0.0014, 0.6616], ["Sr", 0.3114, 0.0343, 0.7237], ["Tb", 0.932, 0.7411, 0.8963], ["O", 0.3162, 0.9796, 0.5813], ["O", 0.0055, 0.6923, 0.5834], ["Sr", 0.7154, 0.9527, 0.9415], ["O", 0.6643, 0.3348, 0.586], ["O", 0.9899, 0.5014, 0.7671], ["O", 0.965, 0.7675, 0.7533], ["Sr", 0.5353, 0.15, 0.7702], ["Sr", 0.8165, 0.5609, 0.7774], ["Sr", 0.2129, 0.439, 0.615], ["Sr", 0.91, 0.8039, 0.7148], ["O", 0.9592, 0.0469, 0.9681], ["O", 0.2204, 0.8006, 0.5361], ["O", 0.5513, 0.4603, 0.5361], ["O", 0.6262, 0.3903, 0.9674], ["O", 0.044, 0.9041, 0.8684], ["O", 0.258, 0.0663, 0.9684], ["O", 0.0524, 0.2823, 0.8675], ["Tb", 0.8875, 0.7797, 0.612], ["Sr", 0.6712, 0.3093, 0.6783], ["O", 0.7849, 0.8592, 0.6346], ["Sr", 0.9268, 0.2647, 0.7782], ["O", 0.8008, 0.5913, 0.6347], ["Sr", 0.734, 0.0424, 0.7196], ["O", 0.1112, 0.5602, 0.6366], ["Sr", 0.5622, 0.4495, 0.6145], ["O", 0.8927, 0.0821, 0.7532], ["Sr", 0.2487, 0.406, 0.8977], ["O", 0.5327, 0.08, 0.5365], ["Sr", 0.3166, 0.0098, 0.6635], ["O", 0.5819, 0.0462, 0.966], ["Tb", 0.0625, 0.9621, 0.9442], ["Sr", 0.1725, 0.0071, 0.8225], ["O", 0.3411, 0.6894, 0.583], ["Sr", 0.9495, 0.4871, 0.7218], ["O", 0.4595, 0.5474, 0.6918], ["Sr", 0.9334, 0.0586, 0.8903], ["Sr", 0.7758, 0.5548, 0.5599], ["Sr", 0.7082, 0.6147, 0.9438], ["O", 0.3304, 0.3337, 0.5863], ["Sr", 0.1142, 0.5588, 0.5594], ["O", 0.5101, 0.0272, 0.7345], ["O", 0.8841, 0.1253, 0.5363], ["Tb", 0.0497, 0.6199, 0.9427], ["Sr", 0.0032, 0.9806, 0.7746], ["O", 0.9545, 0.4346, 0.9674], ["O", 0.2291, 0.0983, 0.5356], ["Sr", 0.7785, 0.8977, 0.5621], ["Sr", 0.3313, 0.6539, 0.6707], ["O", 0.6094, 0.3894, 0.7596], ["Tb", 0.44, 0.8917, 0.5615], ["O", 0.7961, 0.8973, 0.6922], ["O", 0.1233, 0.9046, 0.6918], ["Sr", 0.5742, 0.7318, 0.8839], ["O", 0.7854, 0.5605, 0.6971], ["O", 0.4083, 0.5018, 0.8661], ["O", 0.4309, 0.2159, 0.637], ["Sr", 0.5828, 0.2224, 0.8338], ["Sr", 0.1382, 0.7622, 0.7763], ["Sr", 0.8904, 0.4479, 0.6136], ["Sr", 0.8408, 0.7919, 0.8411], ["Sr", 0.9868, 0.3382, 0.6664], ["O", 0.9317, 0.715, 0.9668], ["O", 0.1441, 0.5095, 0.9236], ["O", 0.7252, 0.3268, 0.8645], ["O", 0.7429, 0.6491, 0.8756], ["O", 0.154, 0.1496, 0.9186], ["O", 0.4178, 0.8844, 0.642], ["Sr", 0.7781, 0.2246, 0.5626], ["Sr", 0.2218, 0.779, 0.6132], ["O", 0.8307, 0.271, 0.7011], ["O", 0.8878, 0.7714, 0.5358], ["O", 0.2554, 0.3798, 0.9686], ["O", 0.4811, 0.5012, 0.9208], ["O", 0.2574, 0.7543, 0.9714], ["Sr", 0.8599, 0.1438, 0.8355], ["Sr", 0.4438, 0.5605, 0.5615], ["O", 0.4442, 0.5612, 0.6375], ["O", 0.7204, 0.1911, 0.8043], ["O", 0.0951, 0.8911, 0.635], ["O", 0.6136, 0.7465, 0.9679], ["Sr", 0.5737, 0.4115, 0.8835], ["O", 0.7586, 0.936, 0.8586], ["Sr", 0.212, 0.1189, 0.613], ["O", 0.1336, 0.8355, 0.922], ["Sr", 0.3547, 0.3442, 0.6668], ["O", 0.1076, 0.5618, 0.6893], ["O", 0.211, 0.4288, 0.5356], ["O", 0.1313, 0.2406, 0.6465], ["Sr", 0.5623, 0.7933, 0.6164], ["O", 0.0127, 0.981, 0.5825], ["O", 0.8648, 0.5362, 0.9179], ["Sr", 0.0042, 0.6719, 0.6659], ["Sr", 0.0358, 0.2842, 0.9472], ["Sr", 0.246, 0.3294, 0.8397], ["O", 0.356, 0.186, 0.85], ["Sr", 0.6997, 0.2715, 0.9385], ["Sr", 0.3855, 0.2849, 0.9445], ["Tb", 0.1102, 0.8882, 0.5599], ["O", 0.9789, 0.7892, 0.8067], ["O", 0.4311, 0.2248, 0.6959], ["O", 0.6261, 0.9879, 0.584], ["Sr", 0.3884, 0.9437, 0.937], ["Sr", 0.3866, 0.6236, 0.9451], ["Sr", 0.6692, 0.68, 0.6681], ["Sr", 0.5521, 0.4458, 0.7206], ["Sr", 0.914, 0.3747, 0.8894], ["O", 0.2707, 0.016, 0.7794], ["Sr", 0.4443, 0.2233, 0.561], ["Sr", 0.578, 0.1211, 0.619], ["O", 0.7742, 0.2742, 0.6433], ["Sr", 0.1031, 0.223, 0.5616], ["O", 0.5032, 0.8224, 0.9194], ["O", 0.8644, 0.8526, 0.9204], ["O", 0.0494, 0.14, 0.8129], ["O", 0.568, 0.7895, 0.5366], ["O", 0.8998, 0.4452, 0.5353]]}, "definitions": "The barrier for holes is the channel's valence edge less the insulator's, and that for electrons is the insulator's conduction edge less the channel's. By our own rule, the glass's valence edge passes over one filled level for every 20 anions, which in oxides usually puts it 0.2 to 0.7 eV under the highest, and with nitrogen can put it further. Its conduction edge passes over up to as many empty levels that are spread over fewer than ten atoms.", "run_times": ["r²SCAN and HSE06 on the channel's crystal in our DFT code (4 atoms): 11 s on 16 vCPUs (Intel Xeon).", "melt, quench and vibrations of the glass with PET-MAD, 6 runs (92 atoms): 839 to 1,090 s each on 4 vCPUs (AMD EPYC, Intel Xeon).", "r²SCAN relaxation of the glass in our DFT code, 6 runs (92 atoms): 147 to 1,183 s each on 16 vCPUs (AMD EPYC, Intel Xeon).", "levels of the glass in our DFT code, once with HSE06 and twice with dielectric-dependent PBE0, 6 runs (92 atoms): 291 to 490 s each on 16 vCPUs (AMD EPYC, Intel Xeon).", "melt and quench of the insulator on the channel with PET-MAD, 10 runs (292 atoms): 576 to 1,419 s each on 16 vCPUs (AMD EPYC, Intel Xeon).", "r²SCAN relaxation of the stack in our DFT code, 10 runs (382 atoms): 804 to 1,933 s each on 16 vCPUs (AMD EPYC, Intel Xeon)."]}